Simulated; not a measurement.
{"formula": "La2ZnSe4", "space_group": "Fd-3m", "property": "electronic permittivity and Born charges", "method": {"name": "HSE06 perturbation theory, with the ions held, on the structure from r²SCAN+rVV10", "program": "dft", "known_error": "In our tests of HSE06 on 19 crystals without moments, the electronic permittivity was typically 2% from the measured one, and at worst 35% too low."}, "notes": ["The indices and the reflectance, at normal incidence, hold well below the gap and above the vibrations, and the polarisability is by Clausius and Mossotti's relation.", "Tensors have x along a and y in the plane of a and b, and a Born tensor is that of the atom at its site's listed position, with a row for each direction of the field.", "The structure's stability wasn't tested in HSE06."], "caution": "Some of these results are doubtful; see the notes after them.", "values": {"electronic_permittivity": 6.36, "refractive_index": 2.52, "principal_refractive_indices": [2.522, 2.522, 2.522], "birefringence": 0.0, "reflectance_below_the_gap": 0.187, "electronic_polarisability_Å3_per_formula_unit": 32.1, "electronic_permittivity_tensor": [[6.36, 0, 0], [0, 6.36, 0], [0, 0, 6.36]], "born_charges_e": [{"site": "La", "mean": 3.91, "tensor": [[3.91, 0.18, 0.18], [0.18, 3.91, 0.18], [0.18, 0.18, 3.91]]}, {"site": "Zn", "mean": 2.88}, {"site": "Se", "mean": -2.67, "tensor": [[-2.67, -0.44, -0.44], [-0.44, -2.67, -0.44], [-0.44, -0.44, -2.67]]}]}, "structure": {"origin_choice": 2, "cell": {"a": 11.884}, "sites": [["La", "16c", 0, 0, 0], ["Zn", "8b", 0.375, 0.375, 0.375], ["Se", "32e", 0.2525, 0.2525, 0.2525]], "relaxed_in": "r²SCAN+rVV10", "starting_structure": "a guess, made by putting other elements into a known structure and scaling its cell"}, "ground_state": {"method": "r²SCAN+rVV10", "program": "dft", "energy_above_hull_meV_per_atom": 192, "magnetic_order": "none"}, "notes_on_the_results": {"notes": ["The DFT code puts the error of ε∞ from its k-points at 0.1, or 1.6% of its mean, which is within the 5% that we allow.", "Where the gap without exact exchange is narrow or closed, as it is here, HSE06's electronic permittivity can be far off.", "The remaining notes are on the crystal's structure and ground state.", "At its size, the gap in r²SCAN+rVV10 is typically 20 to 40% too narrow, by our tests, and can be under half the real one."]}, "run_times": {"this_property": ["HSE06 single point (14 atoms, 3×3×3 k-mesh): 28 s on 16 vCPUs (Intel Xeon).", "HSE06 DFPT permittivity and Born charges with their ground state (14 atoms, 3×3×3 k-mesh, 6×6×6 k-mesh for the field's response in a reduced basis, 2×2×2 k-mesh for the exact exchange in that response): 17 min on 32 vCPUs (Intel Xeon).", "Together these used 9.3 vCPU-hours."]}}